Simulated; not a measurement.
{"material": "amorphous SiO₂/largely crystalline HfO₂ with an oxide layer of 50% Al and 50% Po", "family": "dipole layers between amorphous silica and largely crystalline hafnia", "design": {"dopant": "Al", "codopant": "Po", "share": 50}, "added_cations_1e14_per_cm2": {"Al": 3.63, "Po": 3.63}, "method": "Learned potentials made this structure. NEP89 quenched the two films, and PET-MAD relaxed them, and then, with every mass set to 25 u, melted the middle of the stack at 5000 K, held it at 3200 K for 4.5 ps, cooled it to 1400 K in 9 ps and then to 100 K, and relaxed it. r²SCAN at 500 eV (PAW, Γ point, dipole correction) then relaxed it for up to 12 steps, towards 0.12 eV/Å. Atoms tagged 0 stayed where the potentials put them, and those tagged 2 moved as one body. The undoped stacks' and crystalline oxides' values were calculated beforehand in the DFT code, with the same PAW files. A threshold shift is the vacuum step of a blank, which is the same stack with a layer of HfO₂, less this stack's.", "check_against_measurements": "This method missed its check: for six elements, differences between mean shifts were 0.32 V off, where 0.25 was allowed and predicting no change gives 0.44. That supports a large change's direction, and not its size. The other quantities are unchecked. Measured with Al alone, in other stacks: +40 mV for each 10¹⁴/cm² (Suarez-Segovia et al., IEEE Electron Device Letters), and +0.12 V for 0.56 nm of its oxide (Zheng et al., IEEE Transactions on Electron Devices, 2022). No measured shift was compared for Po.", "limits": "There is no silicon channel, gate metal or fixed charge, and the layer was put at the interface by hand. The potentials have no explicit long-range electrostatics. PET-MAD's energies favour large dipoles more than r²SCAN's do, so it probably exaggerates differences between layers. The slab's free faces can set its gap. The melt's height is fixed by an assumed volume for each oxide, which the added thickness mostly repeats.", "note": "This is one small glass. Its step scatters from glass to glass by 0.6 to 1.2 V, depending on the layer, so only the mean of many is a prediction. A state's shares are as the DFT code divides it among the atoms, and another division would give other shares.", "zero_of_the_shifts": "The blank only adds HfO₂ to HfO₂, which should shift nothing, yet its vacuum step lies 0.26 ± 0.05 V from that of the stack with no layer, for an unknown cause. So the zero of these shifts is unsure by about that much, and those from the blank were mostly more negative than the measured ones.", "threshold_shift_of_all_cells_V": {"mean": -0.625, "standard_error": 0.078, "cells": 123, "mean_from_the_stack_with_no_layer": -0.358}, "r2SCAN": {"vacuum_step_hafnia_less_silica_eV": -2.142, "slab_gap_eV": 2.824, "highest_filled_state_shares": {"O": 0.96, "Si": 0.03, "Hf": 0.0, "Po": 0.0, "Al": 0.0}, "lowest_empty_state_shares": {"O": 0.49, "Si": 0.0, "Hf": 0.06, "Po": 0.44, "Al": 0.0}, "threshold_shift_V": -0.243, "largest_force_left_eV_per_angstrom": 0.443, "dopants": {"Al": {"effective_coordination_number": 4.19, "oxygen_bond_angstrom": 1.802, "share_of_its_oxygens_on_Si": 0.47, "share_of_its_oxygens_on_Hf": 0.59}, "Po": {"effective_coordination_number": 3.41, "oxygen_bond_angstrom": 2.071, "share_of_its_oxygens_on_Si": 0.25, "share_of_its_oxygens_on_Hf": 0.67}}, "Si_O_Si_bridges": 39, "oxygens_on_one_Si": 18, "O_O_bonds": 0}, "structure_from_the_learned_potentials": {"cell_angstrom": [10.5, 10.5, 29.0], "elements": "O Si Si Si O O O Si O O O Si Si O Si O Si Si Si O Si O O Si O O O Si Si O O O O O Si O O Si O O Si O O O O Si O O Si O O O O Si O Si O O O Si Si O O Si O O O O O O O O Hf O O Hf O O O O Hf O O Hf Hf O Hf O O O Hf O Hf O O O O O Hf O Hf O O O Hf O O Hf O O Hf Hf O O Hf O O O O Hf Hf O O O O Hf O Hf O O Hf O O O Hf O O O Hf O Hf O O Hf O O Po Po Al Al Po O O O Al Al O O Po O O O O O O O", "tags": "1110001111100100011011100101100111000101100000110010101100000111001000012121221112122112221111122121211122121111212222112211112222121122222211211111111111111111111111", "positions_angstrom": [[7.511, 0.116, 11.043], [2.319, 7.11, 11.526], [6.287, 7.516, 9.172], [1.159, 3.825, 5.956], [6.919, 7.622, 5.971], [6.469, 1.469, 6.193], [10.152, 4.254, 9.935], [9.11, 3.607, 11.012], [4.476, 4.615, 12.126], [1.167, 2.625, 14.23], [2.993, 7.879, 10.322], [8.874, 3.632, 6.281], [10.361, 4.846, 8.456], [6.461, 6.483, 12.95], [3.841, 4.795, 5.759], [1.033, 4.197, 7.542], [7.846, 0.888, 6.87], [8.384, 0.952, 9.938], [3.7, 9.332, 10.089], [4.77, 3.497, 5.36], [7.595, 6.22, 11.763], [9.961, 0.646, 10.138], [2.745, 9.663, 13.849], [8.081, 8.376, 6.855], [1.217, 0.791, 8.192], [8.121, 4.686, 11.696], [1.856, 8.238, 7.373], [0.838, 3.495, 12.886], [0.724, 10.374, 9.442], [8.982, 2.022, 6.574], [10.392, 9.069, 8.825], [2.275, 5.588, 11.027], [2.194, 3.224, 11.948], [8.836, 7.124, 12.242], [2.26, 1.358, 7.09], [3.602, 4.779, 7.358], [3.718, 9.927, 8.583], [2.089, 3.012, 15.529], [2.317, 4.683, 5.167], [8.178, 2.519, 10.281], [3.211, 4.292, 11.224], [7.567, 8.204, 8.414], [1.594, 2.268, 5.941], [10.159, 4.002, 5.329], [4.715, 6.122, 5.438], [6.066, 3.047, 6.244], [0.99, 7.66, 12.176], [5.302, 8.555, 9.891], [0.318, 7.854, 7.849], [0.245, 6.421, 8.622], [2.002, 10.131, 10.41], [8.157, 9.908, 6.314], [3.966, 7.788, 15.396], [4.162, 3.597, 8.301], [10.038, 2.891, 12.14], [2.88, 8.097, 14.268], [7.372, 3.883, 5.719], [3.384, 2.216, 7.902], [7.768, 0.681, 8.456], [3.17, 9.232, 7.206], [5.41, 7.195, 6.448], [3.852, 3.789, 9.845], [6.93, 6.564, 10.33], [6.979, 2.337, 16.728], [5.585, 6.609, 7.963], [2.811, 0.039, 6.313], [4.369, 10.168, 11.376], [9.612, 7.793, 6.728], [8.996, 4.578, 7.604], [4.389, 8.449, 6.516], [5.712, 3.369, 7.815], [6.555, 3.278, 15.491], [4.277, 10.466, 23.404], [3.449, 7.215, 12.873], [5.75, 10.467, 22.019], [3.055, 0.145, 19.696], [2.985, 8.724, 23.776], [8.27, 6.966, 21.825], [2.176, 8.685, 20.034], [5.886, 1.186, 17.09], [9.014, 3.662, 19.743], [8.273, 3.466, 21.826], [2.572, 5.158, 18.115], [4.278, 3.467, 23.407], [6.862, 5.22, 22.311], [10.178, 6.855, 18.17], [8.395, 10.108, 16.035], [5.745, 6.968, 22.017], [0.178, 1.716, 23.827], [0.178, 8.718, 23.83], [10.338, 6.85, 13.614], [7.343, 6.787, 17.998], [5.928, 5.165, 18.636], [9.65, 1.53, 19.273], [9.735, 5.343, 20.333], [3.024, 10.468, 21.819], [5.425, 8.716, 23.832], [9.46, 5.847, 15.494], [9.529, 3.466, 23.408], [1.491, 7.448, 14.772], [1.611, 5.221, 22.305], [4.814, 4.755, 16.992], [8.387, 1.592, 16.46], [0.548, 3.546, 18.952], [1.615, 1.719, 22.304], [0.494, 6.97, 22.014], [1.564, 0.121, 18.322], [6.865, 1.717, 22.312], [7.126, 8.577, 20.106], [2.292, 7.553, 17.68], [3.034, 6.76, 19.529], [8.699, 6.903, 19.716], [5.749, 3.468, 22.02], [4.866, 10.093, 18.986], [1.614, 8.719, 22.303], [0.498, 10.469, 22.014], [0.176, 5.218, 23.83], [5.423, 5.218, 23.833], [1.841, 5.355, 20.346], [2.753, 3.681, 19.643], [9.527, 6.968, 23.407], [8.276, 10.461, 21.827], [4.402, 4.954, 19.873], [4.087, 2.043, 19.306], [6.681, 3.17, 18.234], [8.517, 10.466, 19.768], [3.022, 3.469, 21.823], [9.532, 10.465, 23.406], [8.236, 5.22, 23.781], [8.238, 1.719, 23.782], [6.148, 8.688, 18.274], [2.982, 5.223, 23.776], [1.426, 2.401, 16.873], [8.782, 4.419, 17.885], [6.863, 8.718, 22.31], [3.018, 6.977, 21.821], [0.497, 3.47, 22.015], [2.986, 1.72, 23.776], [4.274, 6.969, 23.405], [5.426, 1.717, 23.833], [0.711, 8.723, 18.143], [1.787, 1.782, 20.158], [8.236, 8.717, 23.783], [3.317, 6.073, 16.384], [9.776, 8.804, 19.678], [8.218, 0.154, 14.016], [7.546, 6.758, 15.628], [3.656, 0.725, 12.939], [0.758, 1.772, 18.462], [5.698, 1.508, 18.825], [7.05, 9.686, 12.769], [5.532, 0.416, 13.624], [6.762, 8.677, 16.247], [10.125, 9.521, 16.705], [4.811, 5.949, 13.133], [4.918, 3.797, 15.465], [8.699, 8.122, 14.689], [7.729, 10.006, 18.044], [0.112, 5.035, 17.24], [4.824, 7.096, 18.51], [3.641, 2.593, 15.218], [7.248, 5.218, 20.165], [0.505, 5.042, 13.208], [4.535, 5.334, 14.706], [2.11, 4.663, 15.591], [6.954, 1.366, 20.132]]}, "structure_after_r2SCAN": {"cell_angstrom": [10.5, 10.5, 29.0], "elements": "O Si Si Si O O O Si O O O Si Si O Si O Si Si Si O Si O O Si O O O Si Si O O O O O Si O O Si O O Si O O O O Si O O Si O O O O Si O Si O O O Si Si O O Si O O O O O O O O Hf O O Hf O O O O Hf O O Hf Hf O Hf O O O Hf O Hf O O O O O Hf O Hf O O O Hf O O Hf O O Hf Hf O O Hf O O O O Hf Hf O O O O Hf O Hf O O Hf O O O Hf O O O Hf O Hf O O Hf O O Po Po Al Al Po O O O Al Al O O Po O O O O O O O", "tags": "1110001111100100011011100101100111000101100000110010101100000111001000012121221112122112221111122121211122121111212222112211112222121122222211211111111111111111111111", "positions_angstrom": [[7.448, 0.14, 11.022], [2.286, 7.066, 11.437], [6.335, 7.454, 9.146], [1.159, 3.825, 5.956], [6.919, 7.622, 5.971], [6.469, 1.469, 6.193], [10.121, 4.266, 9.942], [9.059, 3.596, 10.984], [4.33, 4.531, 12.231], [1.15, 2.542, 14.112], [2.956, 7.894, 10.264], [8.874, 3.632, 6.281], [10.361, 4.846, 8.456], [6.392, 6.463, 12.863], [3.841, 4.795, 5.759], [1.033, 4.197, 7.542], [7.846, 0.888, 6.87], [8.342, 0.966, 9.934], [3.851, 9.218, 10.015], [4.77, 3.497, 5.36], [7.565, 6.177, 11.73], [9.914, 0.665, 10.128], [2.827, 9.605, 13.761], [8.081, 8.376, 6.855], [1.217, 0.791, 8.192], [8.065, 4.635, 11.722], [1.856, 8.238, 7.373], [0.796, 3.45, 12.796], [0.695, 10.399, 9.46], [8.982, 2.022, 6.574], [10.392, 9.069, 8.825], [2.285, 5.562, 10.89], [2.111, 3.163, 11.803], [8.795, 7.068, 12.218], [2.26, 1.358, 7.09], [3.602, 4.779, 7.358], [3.718, 9.927, 8.583], [2.17, 2.9, 15.354], [2.317, 4.683, 5.167], [8.117, 2.535, 10.244], [3.17, 4.253, 11.183], [7.567, 8.204, 8.414], [1.594, 2.268, 5.941], [10.159, 4.002, 5.329], [4.715, 6.122, 5.438], [6.066, 3.047, 6.244], [0.941, 7.608, 12.045], [5.356, 8.481, 9.906], [0.318, 7.854, 7.849], [0.245, 6.421, 8.622], [1.943, 10.222, 10.5], [8.157, 9.908, 6.314], [3.896, 7.631, 15.283], [4.162, 3.597, 8.301], [9.97, 2.854, 12.109], [2.801, 8.04, 14.202], [7.372, 3.883, 5.719], [3.384, 2.216, 7.902], [7.768, 0.681, 8.456], [3.17, 9.232, 7.206], [5.41, 7.195, 6.448], [3.925, 3.767, 9.861], [6.95, 6.471, 10.271], [7.074, 2.15, 16.571], [5.585, 6.609, 7.963], [2.811, 0.039, 6.313], [4.349, 10.14, 11.289], [9.612, 7.793, 6.728], [8.996, 4.578, 7.604], [4.389, 8.449, 6.516], [5.712, 3.369, 7.815], [6.68, 3.153, 15.373], [4.289, 10.189, 23.186], [3.376, 7.123, 12.816], [5.761, 10.19, 21.801], [3.069, -0.114, 19.483], [2.996, 8.447, 23.558], [8.281, 6.688, 21.606], [2.168, 8.434, 19.841], [5.925, 1.02, 16.847], [9.019, 3.383, 19.494], [8.284, 3.189, 21.608], [2.555, 4.925, 17.947], [4.289, 3.19, 23.188], [6.873, 4.942, 22.092], [10.147, 6.624, 17.922], [8.323, 9.874, 15.888], [5.756, 6.691, 21.798], [0.19, 1.439, 23.609], [0.189, 8.441, 23.611], [10.318, 6.794, 13.525], [7.331, 6.499, 17.782], [5.923, 4.856, 18.444], [9.672, 1.248, 19.058], [9.739, 5.074, 20.076], [3.036, 10.191, 21.6], [5.437, 8.438, 23.614], [9.487, 5.585, 15.285], [9.541, 3.189, 23.189], [1.358, 7.517, 14.671], [1.622, 4.944, 22.087], [4.747, 4.262, 16.916], [8.462, 1.368, 16.336], [0.553, 3.283, 18.713], [1.626, 1.442, 22.085], [0.505, 6.693, 21.796], [1.607, -0.125, 18.095], [6.876, 1.44, 22.094], [7.096, 8.267, 19.882], [2.258, 7.293, 17.518], [3.011, 6.481, 19.355], [8.696, 6.634, 19.506], [5.761, 3.191, 21.801], [4.864, 9.825, 18.735], [1.625, 8.442, 22.084], [0.51, 10.192, 21.795], [0.187, 4.941, 23.611], [5.434, 4.941, 23.614], [1.832, 5.074, 20.135], [2.778, 3.406, 19.412], [9.539, 6.69, 23.188], [8.287, 10.184, 21.608], [4.404, 4.73, 19.695], [4.132, 1.775, 19.12], [6.796, 2.908, 18.114], [8.523, 10.204, 19.553], [3.034, 3.192, 21.604], [9.544, 10.188, 23.187], [8.247, 4.942, 23.562], [8.25, 1.442, 23.563], [6.122, 8.391, 18.052], [2.994, 4.946, 23.558], [1.596, 2.219, 16.707], [8.829, 4.171, 17.635], [6.874, 8.44, 22.091], [3.029, 6.7, 21.602], [0.508, 3.192, 21.796], [2.997, 1.443, 23.557], [4.286, 6.692, 23.186], [5.437, 1.44, 23.614], [0.7, 8.495, 17.963], [1.806, 1.517, 19.932], [8.247, 8.44, 23.564], [3.476, 5.879, 16.343], [9.764, 8.54, 19.492], [7.83, -0.06, 13.972], [7.588, 6.53, 15.445], [3.287, 0.693, 12.616], [0.788, 1.519, 18.232], [5.724, 1.216, 18.603], [6.552, 9.865, 12.61], [5.251, 0.844, 13.275], [6.685, 8.402, 16.053], [10.074, 9.387, 16.636], [4.764, 5.901, 13.143], [5.006, 3.562, 15.291], [8.822, 7.948, 14.742], [7.636, 9.754, 17.862], [0.129, 4.833, 17.031], [4.761, 6.739, 18.111], [3.67, 2.467, 14.882], [7.254, 4.952, 19.949], [0.571, 5.005, 13.102], [4.8, 5.252, 14.746], [2.213, 4.549, 15.432], [6.958, 1.067, 19.92]]}, "run_times": ["melt and quench of 2 cells with the learned potential PET-MAD, 64 runs (166 atoms): 2,505 to 5,119 s each on 4 vCPUs (AMD EPYC, Intel Xeon).", "r²SCAN relaxation, 127 runs (166 atoms): 404 to 3,787 s each on 16 vCPUs (AMD EPYC, Intel Xeon).", "HSE06 single point, 4 runs (166 atoms): 652 to 1,815 s each on 16 vCPUs (AMD EPYC, Intel Xeon)."]}